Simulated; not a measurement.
{"formula": "YMn4B4", "space_group": "P2/c", "property": "magnetic moments under pressure", "method": {"name": "r²SCAN, from cells of slightly less and more volume with the shape and atoms relaxed, at 0 K", "program": "dft", "known_error": "In our tests of r²SCAN on three strongly magnetic metals, the net moment's fall with pressure was within 12% of the measured one in two of them, but three times too small in YFe₂, and in 29 crystals whose d ln m/d ln V was 1 or more, another meta-GGA found no magnetic order in half, and typically differed by a factor of two in the rest."}, "notes": ["r²SCAN can give V, Cr or Mn moments that are too large, or that the real metal lacks, and may then make it far too soft. In one test, on ten metals in which a third or more of the atoms were of those elements and had at least 1 μB, three bulk moduli were 24 to 43% below the measured ones, and the rest within 18%.", "The remaining notes are on the crystal's structure and ground state.", "r²SCAN can give a metal moments that are too large, or that the real one lacks, and can choose the wrong order."], "caution": "The crystal's structure or ground state is in some doubt; see the notes after the results.", "structure": {"cell": {"a": 7.087, "b": 3.943, "c": 9.944, "beta": 134.55}, "sites": [["Y", "2e", 0, 0.2189, 0.25], ["Mn", "4g", 0.2513, 0.1333, 0.1211], ["Mn", "4g", 0.4761, 0.3683, 0.862], ["B", "4g", 0.1259, 0.3603, 0.5761], ["B", "4g", 0.4893, 0.1329, 0.0642]], "relaxed_in": "r²SCAN", "starting_structure": "a calculated one from the Alexandria database"}, "values": {"log_moment_slope_with_log_volume": 2.41, "hydrostatic_bulk_modulus_GPa": 157}, "ground_state": {"method": "r²SCAN", "program": "dft", "energy_above_hull_meV_per_atom": 78, "magnetic_order": "antiferromagnetic"}, "notes_on_the_results": {"notes": ["With 2% less and more volume (steps of 0.02 in ln V), and the shape and atoms relaxed, in the same magnetic order, the pressure changes by +3.28 and −2.99 GPa, which is a bulk modulus of 157 GPa. Each 1% of volume changes a by 0.40%, b by 0.28% and c by 0.34%, and the angles too.", "The integral of the spin density's size, which is 1.00 μB per atom, changes by −4.90% when squeezed and by +4.76% when stretched, so d ln m/d ln V is 2.41.", "The remaining notes are on the crystal's structure and ground state.", "The crystal's relaxation began in space group P4_2/n with 18 atoms in the primitive cell, and didn't keep that symmetry.", "Learned potentials relaxed some other structures of this formula and put them higher, and DFT didn't calculate them, so one may still be lower.", "Against the structure on which the magnetic orders were first compared, the lowest one's relaxation strains the crystal by up to 1.8% and shifts atoms by up to 0.12 Å."]}, "run_times": {"this_property": ["r²SCAN relaxation in a fixed cell, 7 runs (18 atoms, 450 k-points, spin-polarised): from 2.0 min (2 steps) to 5.9 min (6 steps) on 16 vCPUs, summing to 22 min."]}}